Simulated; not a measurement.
{"formula": "Ag2GeS3", "space_group": "Cmc2_1", "property": "relaxed structure and ground state", "method": {"name": "r²SCAN+rVV10", "program": "dft", "in_general": "The crystal is relaxed with density functional theory in a plane-wave PAW code, using r²SCAN+rVV10, with spin. That is r²SCAN, a meta-GGA functional, with the nonlocal rVV10 term for dispersion forces. DFT starts from a learned potential's guess (PET-MAD or PET-OMat) where that lies near the starting structure, and from the starting structure too where the guess goes far. A few collinear magnetic orders are tried wherever a moment survives, and the relaxation keeps the starting symmetry unless such an order lowers it. All this is at 0 K, for perfectly ordered crystals, without zero-point energy, spin–orbit coupling or a Hubbard U."}, "structure": {"cell": {"a": 11.679, "b": 7.027, "c": 6.415}, "sites": [["Ag", "8b", 0.1524, 0.1413, 0], ["Ge", "4a", 0, 0.3423, 0.471], ["S", "4a", 0, 0.3578, 0.8347], ["S", "8b", 0.1584, 0.1988, 0.3873]], "relaxed_in": "r²SCAN+rVV10", "starting_structure": "a calculated one from the Materials Project", "before_relaxation": {"space_group": "Cmc2_1", "cell": {"a": 11.824, "b": 7.03, "c": 6.446}, "sites": [["Ag", "8b", 0.1554, 0.1498, 0], ["Ge", "4a", 0, 0.3392, 0.4721], ["S", "4a", 0, 0.3598, 0.8358], ["S", "8b", 0.1563, 0.1938, 0.3896]]}}, "values": {"volume_Å3_per_atom": 21.94, "density_g_per_cm3": 4.85, "formation_energy_eV_per_atom": -0.281, "cohesive_energy_eV_per_atom": 3.55, "band_gap_eV": 0.93, "least_direct_gap_eV": 1.14, "magnetic_order": "none"}, "notes_on_the_results": {"notes": ["Relaxed Ag₂GeS₃: space group Cmc2_1, 12 atoms in the primitive cell, 21.94 Å³ per atom, 4.85 g/cm³", "Neighbours: Ag has 4 S at 2.50 to 2.58 Å [AgS₄ tetrahedron, angles 101 to 118°]. Ge has 4 S (2 at 2.17, 1 at 2.28 and 1 at 2.34 Å) [GeS₄ tetrahedron, angles 106 to 117°]. S1 has 2 Ge at 2.28 and 2.34 Å (115° apart) and 2 Ag at 2.57 Å. S2 has 1 Ge at 2.17 Å and 3 Ag (1 at 2.50, 1 at 2.52 and 1 at 2.58 Å). The shortest Ag–Ag distance is 3.56 Å, Ag–Ge 3.78 Å and Ge–Ge 3.90 Å.", "Formation energy: −0.281 eV per atom, from fcc Ag (space group Fm-3m), Ge (space group Fd-3m) and orthorhombic S₈ (space group Fddd).", "Magnetism: no moments survive from a start with parallel spins.", "Band gap (r²SCAN+rVV10): 0.93 eV, indirect, from a point near k = (1, 0.11, 0) to Γ. The least direct gap is 1.14 eV, at Γ. Here k is in the reciprocal axes of the conventional cell."]}, "run_times": {"this_calculation": ["r²SCAN+rVV10 single point, 3 runs (12 atoms): from 27 s (160 k-points) to 32 s (36 k-points, spin-polarised) on 4 vCPUs (Intel Xeon), summing to 88 s.", "r²SCAN+rVV10 relaxation (12 atoms, 72 k-points, 6 steps): 8 s on 16 vCPUs (Intel Xeon).", "r²SCAN+rVV10 single point with band energies (12 atoms, 96 k-points, bands at 95 k-points): 10 s on 16 vCPUs (Intel Xeon).", "r²SCAN+rVV10 single point with band energies (12 atoms, 96 k-points, bands at 11 k-points): 45 s on 4 vCPUs (Intel Xeon).", "Together these used 14 vCPU-minutes."]}}